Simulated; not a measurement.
{"formula": "Rb2AgCrS4", "space_group": "Fddd", "property": "relaxed structure and formation energy", "method": {"name": "r²SCAN+rVV10", "program": "dft"}, "notes": ["A learned potential took the relaxation's first steps, and DFT finished it. No distortion of lower symmetry was looked for, except any that an order of spins or orbitals brings, so the crystal may be unstable against one.", "The hull is built from a list of measured and predicted phases of these elements, in the same method. Most of those were relaxed by a learned potential and then loosely by DFT, which in a few left the potential's cell as it was.", "In our tests the cohesive energies of 22 transition metals missed by 0.4 eV per atom on average, and a compound carries its elements' errors in proportion.", "The formation energy is relative to bcc Rb, fcc Ag, antiferromagnetic bcc Cr and orthorhombic S₈.", "Our list of phases has no other structure of this formula, so none was compared.", "Its gap is called direct or indirect in the zone of the magnetic cell, which is twice as large as the crystal's primitive cell and folds its bands.", "r²SCAN+rVV10 can choose the wrong magnetic order, or give one to a crystal that really has none."], "caution": "Some of these results are doubtful; see the notes after them.", "structure": {"origin_choice": 2, "cell": {"a": 5.888, "b": 13.019, "c": 22.726}, "sites": [["Rb", "16g", 0.125, 0.125, 0.4441], ["Ag", "8a", 0.125, 0.125, 0.125], ["Cr", "8b", 0.125, 0.125, 0.625], ["S", "32h", 0.077, 0.2772, 0.9301]], "relaxed_in": "r²SCAN+rVV10", "before_relaxation": {"source": "a calculated one, made by putting other elements into a structure from the Materials Project or the Crystallography Open Database and relaxing it with the learned potential PET-OMat", "space_group": "Fddd", "origin_choice": 2, "cell": {"a": 5.903, "b": 13.625, "c": 23.499}, "sites": [["Rb", "16g", 0.125, 0.125, 0.4452], ["Ag", "8a", 0.125, 0.125, 0.125], ["Cr", "8b", 0.125, 0.125, 0.625], ["S", "32h", 0.0751, 0.2806, 0.9288]]}}, "values": {"formation_energy_eV_per_atom": -0.895, "energy_above_hull_meV_per_atom": 70, "cohesive_energy_eV_per_atom": 3.51, "band_gap_eV": 0.15, "gap_is_direct": false, "least_direct_gap_eV": 0.27, "density_g_per_cm3": 3.5, "volume_Å3_per_atom": 27.22, "magnetic_order": "antiferromagnetic", "kind_of_order_is_decided_in_this_method": false, "net_moment_μB_per_formula_unit": 0.0, "dimensions_of_bonding": 3, "is_polar": false, "nearest_neighbours_Å": {"Cr–S": 2.15, "Ag–S": 2.5, "Rb–S": 3.33}, "neighbours": {"Rb": "8 S at 3.33 to 3.80 Å [2 more S at 4.55 Å]", "Ag": "4 S at 2.50 Å and 2 Cr at 2.94 Å [AgS₄ tetrahedron, angles 91 to 120°]", "Cr": "4 S at 2.15 Å and 2 Ag at 2.94 Å [CrS₄ tetrahedron]", "S": "1 Cr at 2.15 Å, 1 Ag at 2.50 Å (Cr–S–Ag 78°) and 4 Rb at 3.33 to 3.80 Å"}, "shortest_distances_of_other_pairs_Å": {"Rb–Ag": 3.9, "Rb–Cr": 3.9}, "lowest_mixture_of_other_formulas": [{"formula": "Rb2S3", "space_group": "Cmc2_1", "share_of_atoms": 0.312, "formation_energy_eV_per_atom": -0.976, "structure_is_from": "the Materials Project"}, {"formula": "RbCr3S5", "space_group": "C2/m", "share_of_atoms": 0.281, "formation_energy_eV_per_atom": -1.196, "structure_is_from": "the Materials Project"}, {"formula": "Rb2Ag4S3", "space_group": "C2/m", "share_of_atoms": 0.281, "formation_energy_eV_per_atom": -0.6, "structure_is_from": "the Materials Project"}, {"formula": "RbCrS2", "space_group": "R-3m", "share_of_atoms": 0.125, "formation_energy_eV_per_atom": -1.242, "structure_is_by_analogy": true}], "energy_above_that_mixture_meV_per_atom": 70}, "notes_on_the_results": {"notes": ["Through its 4 S, Ag shares edges with 2 Cr. Through its 4 S, Cr shares edges with 2 Ag. That count leaves out Rb.", "The magnetic order is undecided, since the lowest states are too close to rank with confidence.", "Calculated moments can open a gap as narrow as this crystal's in one that is really a metal, as r²SCAN's do in TaSe₂, though a real gap may also be wider."], "on_the_method": {"known_error": "On compounds with a large volume per atom in our tests, it missed measured formation enthalpies by 0.06 eV per atom and volumes by 1.7% on average. Its competing phases and elements may have used any of our builds. Put on one zero, their energies agreed within 0.13 meV per atom in nine of ten, but about one magnetic run in fifty ended in another state."}}, "run_times": {"relaxation_and_ground_state": ["The learned potential PET-OMat, first guess at the structure, which DFT may not use (16 atoms): 15 s on 4 vCPUs (AMD EPYC).", "r²SCAN+rVV10 single point, 2 runs (16 atoms, spin-polarised): 26 s (20 k-points) and 1.9 min (240 k-points) on 4 vCPUs (Intel Xeon).", "r²SCAN+rVV10 single point, 14 runs: from 10 s (16 atoms, 160 k-points, light settings) to 2.1 min (32 atoms, 120 k-points, spin-polarised) on 16 vCPUs (Intel Xeon), summing to 15 min.", "r²SCAN+rVV10 relaxation (16 atoms, 120 k-points, spin-polarised, 6 steps): 5 s on one H100 GPU.", "r²SCAN+rVV10 single point with band energies (32 atoms, 120 k-points, bands at 76 k-points, spin-polarised): 4.0 min on 16 vCPUs (Intel Xeon Platinum 8175M).", "r²SCAN+rVV10 single point with band energies (32 atoms, 120 k-points, bands at 29 k-points, spin-polarised): 5 s on one H100 GPU.", "Together these used 5.2 vCPU-hours and 11 s of an H100."]}}